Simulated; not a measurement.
{"material": "amorphous Zr₆₀Si₂₇Sr₁₃ oxide", "nominal_atomic_percent": {"O": 65.16, "Si": 9.41, "Sr": 4.53, "Zr": 20.91}, "how_its_cells_were_made": "The learned potential PET-MAD-S 1.6 cooled 6 melts of about 100 atoms (starting temperature 3900 to 4300 K) at 86 to 96 K/ps, with its pressure corrected to DFT's, to 45% of their starting temperature, and then to 300 K in a few ps. VASP, in r²SCAN+rVV10 without spin, then relaxed each glass's atoms and volume at 0 K. Springs kept the hot anions from pairing. So fast a quench leaves more disorder than a real glass has, and the composition may really crystallise or unmix.", "cell": "Number 4 of 6. One cell's values scatter about the glass's.", "atoms_in_the_cell": {"O": 66, "Si": 10, "Sr": 4, "Zr": 21}, "structure": {"method": "A learned potential's quench, last relaxed in r²SCAN+rVV10 by our DFT code.", "cubic_cell_side_angstrom": 10.994, "positions_angstrom": {"O": [[1.96, 9.42, 4.67], [8.37, 7.64, 10.55], [6.75, 7.75, 8.36], [2.93, 3.78, 4.14], [1.52, 5.6, 5.13], [8.62, 10.19, 2.98], [8.65, 7.52, 2.17], [0.18, 9.75, 2.44], [6.19, 0.98, 3.51], [0.26, 3.17, 9.79], [7.11, 0.07, 1.17], [4.19, 10.02, 2.64], [1.69, 2.65, 0.68], [10.52, 10.77, 4.76], [8.18, 2.71, 7.59], [10.95, 3.38, 4.04], [8.74, 4.1, 10.82], [2.33, 8.67, 1.6], [9.28, 5.38, 4.54], [7.54, 5.08, 8.35], [6.1, 8.95, 10.76], [1.96, 8.38, 9.79], [7.09, 8.76, 4.95], [7.69, 10.02, 9.02], [9.83, 10.03, 0.04], [8.81, 7.1, 6.48], [5.93, 0.71, 7.05], [1.75, 5.95, 8.05], [2.71, 8.61, 7.03], [4.55, 9.46, 5.23], [6.55, 6.1, 4.35], [7.26, 5.37, 1.38], [2.57, 3.17, 6.9], [0.83, 10.67, 9.45], [6.29, 1.29, 9.9], [10.09, 8.27, 4.3], [5.3, 3.44, 7.94], [4.93, 9.48, 8.46], [8.42, 3.41, 3.19], [10.33, 5.11, 2.12], [3.38, 1.01, 8.93], [6.2, 8.54, 2.27], [4.33, 6.8, 1.17], [4.75, 1.52, 1.06], [9.19, 0.01, 7.11], [9.95, 5.76, 9.47], [3.0, 3.52, 9.7], [4.96, 2.52, 5.32], [1.5, 0.27, 0.91], [3.71, 6.3, 3.7], [0.02, 7.4, 0.47], [6.12, 4.09, 10.37], [4.94, 5.8, 8.69], [5.15, 4.03, 2.56], [9.45, 1.32, 9.53], [2.77, 1.2, 3.39], [3.56, 10.23, 10.73], [1.48, 5.31, 10.89], [7.1, 2.53, 1.17], [10.51, 4.36, 7.17], [10.39, 8.25, 8.52], [4.0, 5.42, 6.13], [9.78, 1.55, 1.66], [3.02, 0.07, 6.64], [10.97, 1.77, 6.35], [8.59, 1.47, 4.94]], "Si": [[3.06, 9.66, 5.82], [6.04, 4.62, 8.83], [6.27, 1.27, 0.49], [10.07, 9.72, 3.61], [9.81, 0.82, 5.79], [1.62, 3.77, 10.49], [9.77, 4.3, 3.43], [6.33, 9.08, 9.16], [3.09, 5.26, 4.78], [7.27, 4.02, 0.49]], "Sr": [[5.35, 7.45, 6.4], [1.71, 6.3, 2.16], [0.48, 7.5, 6.13], [7.26, 3.74, 5.5]], "Zr": [[0.84, 9.32, 0.33], [3.33, 4.77, 7.97], [5.5, 5.93, 2.6], [9.5, 3.69, 8.73], [9.27, 6.15, 0.7], [4.23, 1.78, 7.03], [10.82, 1.42, 0.12], [3.16, 1.27, 10.87], [7.41, 1.0, 8.22], [4.35, 2.41, 3.46], [9.92, 10.27, 8.93], [0.78, 3.55, 5.84], [2.98, 9.95, 8.7], [0.77, 6.76, 9.55], [8.16, 1.41, 2.89], [7.93, 9.05, 1.01], [4.41, 8.76, 1.05], [2.17, 10.42, 2.92], [5.95, 9.94, 3.81], [8.32, 7.21, 4.46], [8.59, 6.99, 8.41]]}}, "density": {"method": "The volume that VASP's r²SCAN+rVV10 gave after the learned potential's quench.", "known_error": "It was 4% from the measured density (root mean square) in 45 oxide glasses and dense films.", "g_per_cm3": 4.5}, "thermal_conductivity": {"method": "Calculated by the harmonic theory of Allen and Feldman, in r²SCAN+rVV10 without spin, by our plane-wave PAW DFT code. That relaxed the cell's atoms again at its volume, to 0.003 eV/Å, and found its force constants by perturbation theory, at 500 eV and Γ. They were interpolated to 4×4×4 wavevectors, with the long-ranged forces of the Born charges. A mode's diffusivity sums its couplings to the others by the heat flux, and we gave that sum's delta function a Gaussian's standard deviation of 1.2 meV, which is four spacings of the lower half of the modes. The modes have Bose–Einstein statistics, and the structure is frozen at every temperature. Anharmonicity, the long free paths of sound waves, any electrons' heat and a film's interfaces are left out.", "known_error": "It usually reads low, and it failed its check on films. For about 55 bulk oxide glasses at room temperature, it gave a median 0.8 of the measured value, and 0.65 to 1.1 for eight in ten. About a quarter of those were measured as diffusivities, which we multiplied by our own heat capacities. For 19 oxide and nitride films the median was 0.8 too, but that range was 0.5 to 1.6, and it predicted the changes between one laboratory's films no better than assuming none. In–Zn and In–Ga–Zn oxides read 0.45 to 0.75, and no oxide of Hf or Zr could be checked. Other temperatures are nearly unchecked, and the cold values can be much lower still, as Si₃N₄'s was at 100 K.", "at_300_k_w_per_m_k": 0.784, "along_x_y_and_z_at_300_k_w_per_m_k": [0.772, 0.775, 0.805], "by_temperature_w_per_m_k": {"100 K": 0.409, "150 K": 0.556, "200 K": 0.658, "250 K": 0.731, "300 K": 0.784, "400 K": 0.852, "500 K": 0.891, "600 K": 0.916}}, "dielectric_response": {"method": "Perturbation theory in r²SCAN+rVV10 by our DFT code, on a shifted 2×2×2 mesh, with the ions' part from the harmonic modes at Γ. One soft mode can dominate that part in a cell.", "known_error": "These weren't themselves checked against measurements. In 356 oxide cells both constants were a median 2% above those of a method in VASP, whose static constant erred by about 25% against measured oxides. That one was 1.6 to 1.8 times too high for five of nine films with much La or Zr, and only 0.4 to 0.6 of the four highest measured constants, those of Nb₂O₅, SrTa₂O₆, LaLuO₃ and a bismuth borate.", "electronic_dielectric_constant": 3.75, "static_dielectric_constant": 15.7, "mean_born_charges_e": {"O": -2.26, "Si": 3.47, "Sr": 2.61, "Zr": 4.96}}, "run_times": ["r²SCAN+rVV10 relaxation, perturbation theory with a field and Allen–Feldman sums in our DFT code (101 atoms): 463 s on 16 vCPUs (AMD EPYC)."]}